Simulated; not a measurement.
{"formula": "ZrCu8In3", "space_group": "R3m", "property": "plasma frequency and Fermi velocity", "method": {"name": "r²SCAN", "program": "The DFT code and BoltzTraP2 26.3.1", "known_error": "In our tests on 28 metals, its plasma frequencies missed the measured ones by 13% in the median and were mostly too high, most of all in the magnets Fe and FeSn, at 1.7 and 2.6 times the measured."}, "notes": ["BoltzTraP2 interpolated the bands from 826 irreducible k-points. The sums over the Fermi surface are at 300 K, without spin–orbit coupling. The plasma frequency is Drude's, unscreened. All electrons are taken to have one mean free path λ, which isn't calculated. Correlations that make electrons heavier are left out."], "structure": {"cell": {"a": 4.979, "c": 24.494}, "sites": [["Zr", "3a", 0, 0, 0], ["Cu", "3a", 0, 0, 0.1877], ["Cu", "3a", 0, 0, 0.6875], ["Cu", "9b", 0.1666, 0.8334, 0.271], ["Cu", "9b", 0.1668, 0.8332, 0.7709], ["In", "3a", 0, 0, 0.3754], ["In", "3a", 0, 0, 0.4996], ["In", "3a", 0, 0, 0.8757]], "relaxed_in": "r²SCAN", "starting_structure": "a calculated one from the Alexandria database"}, "values": {"plasma_frequency_eV": 3.44, "rms_fermi_velocity_1e5_m_per_s": 5.04, "resistivity_times_mean_free_path_1e-16_ohm_m2": 24.2, "lowest_plasma_frequency_eV": 3.43, "highest_plasma_frequency_eV": 3.45, "resistivity_times_mean_free_path_along_best_axis_1e-16_ohm_m2": 23.7, "resistivity_times_mean_free_path_along_worst_axis_1e-16_ohm_m2": 24.4}, "ground_state": {"method": "r²SCAN", "program": "dft", "energy_above_hull_meV_per_atom": 0, "magnetic_order": "none"}, "notes_on_the_results": {"notes": ["The plasma frequency is 3.45 eV in the ab plane and 3.43 along c, with a root mean square of 3.44. On their own k-mesh, these sums have 0.26 states per eV and atom at the Fermi level.", "The resistivity times λ is 24.4 × 10⁻¹⁶ Ω m² in the ab plane and 23.7 along c, with a harmonic mean of 24.2."]}, "run_times": {"this_property": ["r²SCAN single point with band energies (12 atoms, 256 k-points, bands at 58 k-points): 27 s on 4 vCPUs (AMD EPYC).", "r²SCAN single point with band energies, 6 runs (12 atoms, 256 k-points): from 19 s (bands at 132 k-points) to 72 s (bands at 320 k-points) on 16 vCPUs (AMD EPYC), summing to 4.2 min.", "BoltzTraP2, band interpolation and Boltzmann transport, 4 runs (12 atoms, 4 bands): from 5 s (396 irreducible k-points) to 7 s (826 irreducible k-points) on 4 vCPUs (AMD EPYC), summing to 24 s.", "Together these used 71 vCPU-minutes."]}}